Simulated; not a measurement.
{"material": "amorphous SiO₂/largely crystalline HfO₂ with an oxide layer of 75% Ca and 25% Sn", "family": "dipole layers between amorphous silica and largely crystalline hafnia", "design": {"dopant": "Sn", "codopant": "Ca", "share": 75}, "added_cations_1e14_per_cm2": {"Ca": 5.44, "Sn": 1.81}, "method": "Learned potentials made this structure. NEP89 quenched the two films, and PET-MAD relaxed them, and then, with every mass set to 25 u, melted the middle of the stack at 5000 K, held it at 3200 K for 4.5 ps, cooled it to 1400 K in 9 ps and then to 100 K, and relaxed it. r²SCAN at 500 eV (PAW, Γ point, dipole correction) then relaxed it for up to 12 steps, towards 0.12 eV/Å. Atoms tagged 0 stayed where the potentials put them, and those tagged 2 moved as one body. The undoped stacks' and crystalline oxides' values were calculated beforehand in the DFT code, with the same PAW files. A threshold shift is the vacuum step of a blank, which is the same stack with a layer of HfO₂, less this stack's.", "check_against_measurements": "This method missed its check: for six elements, differences between mean shifts were 0.32 V off, where 0.25 was allowed and predicting no change gives 0.44. That supports a large change's direction, and not its size. The other quantities are unchecked. No measured shift was compared for Ca. No measured shift was compared for Sn.", "limits": "There is no silicon channel, gate metal or fixed charge, and the layer was put at the interface by hand. The potentials have no explicit long-range electrostatics. PET-MAD's energies favour large dipoles more than r²SCAN's do, so it probably exaggerates differences between layers. The slab's free faces can set its gap. The melt's height is fixed by an assumed volume for each oxide, which the added thickness mostly repeats.", "note": "This is one small glass. Its step scatters from glass to glass by 0.6 to 1.2 V, depending on the layer, so only the mean of many is a prediction. A state's shares are as the DFT code divides it among the atoms, and another division would give other shares.", "zero_of_the_shifts": "The blank only adds HfO₂ to HfO₂, which should shift nothing, yet its vacuum step lies 0.26 ± 0.05 V from that of the stack with no layer, for an unknown cause. So the zero of these shifts is unsure by about that much, and those from the blank were mostly more negative than the measured ones.", "threshold_shift_of_all_cells_V": {"mean": -0.666, "standard_error": 0.08, "cells": 123, "mean_from_the_stack_with_no_layer": -0.394}, "r2SCAN": {"vacuum_step_hafnia_less_silica_eV": -1.786, "slab_gap_eV": 3.78, "highest_filled_state_shares": {"O": 0.92, "Si": 0.03, "Hf": 0.0, "Ca": 0.05, "Sn": 0.0}, "lowest_empty_state_shares": {"O": 0.55, "Si": 0.05, "Hf": 0.03, "Ca": 0.04, "Sn": 0.33}, "threshold_shift_V": 0.16, "largest_force_left_eV_per_angstrom": 0.075, "dopants": {"Ca": {"effective_coordination_number": 5.1, "oxygen_bond_angstrom": 2.344, "share_of_its_oxygens_on_Si": 0.46, "share_of_its_oxygens_on_Hf": 0.64}, "Sn": {"effective_coordination_number": 4.85, "oxygen_bond_angstrom": 2.021, "share_of_its_oxygens_on_Si": 0.5, "share_of_its_oxygens_on_Hf": 0.4}}, "Si_O_Si_bridges": 42, "oxygens_on_one_Si": 13, "O_O_bonds": 0}, "structure_from_the_learned_potentials": {"cell_angstrom": [10.5, 10.5, 29.0], "elements": "O Si O O O O O O O O O O O Si Si Si O O Si Si O O O O Si Si O Si Si O Si O Si O O O O Si O Si Si O O O Si O O O O O Si O O O O O O O Si O Si O Si O O Si Si Si Si O O O O Hf O O O Hf O O O Hf O O Hf O O Hf Hf O O Hf O O O O Hf O O O O Hf Hf O Hf O Hf Hf O Hf O O O Hf O O Hf O O Hf O O O Hf Hf O Hf O O O O Hf Hf O O Hf O O O O O Hf O O Ca O O O O Ca Ca O O O Sn O O Ca Sn Ca Ca O", "tags": "100110001110111100110010000011100110110001111101011010011110000111001100121121222111221122211111122121222221211212221121221121112212211221112221111111111111111111", "positions_angstrom": [[8.247, 0.034, 11.455], [8.002, 7.991, 6.235], [7.133, 3.147, 7.606], [7.95, 6.555, 9.7], [1.723, 7.248, 12.156], [8.863, 3.274, 5.698], [6.727, 7.056, 5.848], [1.797, 2.548, 8.685], [9.226, 5.259, 12.382], [3.651, 1.615, 16.085], [5.489, 3.586, 12.004], [3.029, 1.208, 6.771], [0.178, 9.727, 12.327], [6.717, 10.261, 11.931], [9.59, 3.703, 12.105], [0.952, 3.086, 14.659], [7.755, 9.486, 5.573], [6.931, 1.698, 5.349], [5.471, 5.313, 12.177], [6.624, 9.87, 14.878], [6.109, 5.636, 7.981], [7.339, 0.576, 7.709], [10.368, 3.217, 13.426], [2.779, 5.827, 8.586], [5.842, 5.8, 6.394], [6.678, 1.872, 8.476], [9.803, 2.257, 8.154], [6.895, 0.259, 6.151], [4.744, 8.979, 9.699], [5.26, 5.103, 13.847], [8.149, 6.34, 13.064], [10.271, 7.116, 8.366], [10.006, 3.238, 6.835], [2.504, 9.31, 14.921], [6.767, 6.324, 12.224], [5.298, 10.439, 6.153], [5.628, 7.732, 9.256], [6.684, 2.55, 11.58], [10.113, 4.796, 7.281], [2.876, 5.554, 6.987], [8.895, 7.682, 9.024], [6.896, 2.211, 10.012], [10.453, 3.325, 10.693], [5.761, 9.829, 10.674], [9.748, 10.046, 11.033], [4.052, 8.189, 13.169], [8.03, 8.326, 7.819], [5.668, 5.253, 10.378], [1.516, 6.285, 6.402], [6.673, 9.389, 13.285], [3.922, 8.536, 14.744], [4.183, 9.732, 8.318], [6.124, 1.237, 12.332], [0.881, 2.665, 6.186], [4.234, 6.1, 6.263], [9.453, 8.783, 10.065], [7.121, 0.86, 15.062], [7.527, 8.911, 15.884], [3.285, 7.482, 11.932], [3.01, 3.944, 6.793], [10.464, 6.344, 6.942], [6.355, 4.455, 5.579], [4.367, 0.51, 7.356], [8.141, 2.983, 12.08], [0.028, 0.757, 10.178], [6.364, 6.315, 9.397], [2.219, 2.569, 7.105], [7.271, 3.165, 5.993], [0.259, 2.208, 9.484], [3.533, 8.411, 10.616], [9.401, 7.14, 5.936], [5.075, 1.674, 8.259], [8.872, 9.764, 18.39], [9.195, 10.111, 23.223], [4.13, 7.178, 15.642], [3.868, 2.07, 19.82], [5.695, 8.648, 21.83], [9.23, 5.953, 19.5], [2.195, 0.87, 21.643], [2.196, 3.396, 21.831], [7.446, 0.904, 23.599], [7.512, 8.384, 17.825], [0.514, 3.931, 16.039], [9.318, 7.225, 17.808], [7.444, 7.529, 22.12], [3.944, 6.155, 23.591], [5.059, 9.564, 15.289], [3.918, 2.97, 17.694], [2.196, 10.113, 23.224], [3.946, 8.963, 23.651], [9.193, 0.865, 21.64], [5.541, 0.704, 19.521], [7.45, 1.752, 19.957], [1.916, 1.872, 17.888], [5.768, 1.942, 17.925], [7.502, 7.326, 19.886], [7.326, 3.367, 18.247], [3.946, 0.905, 23.595], [2.196, 8.646, 21.832], [6.097, 9.59, 18.483], [5.696, 6.122, 21.638], [2.058, 6.033, 19.465], [3.945, 2.28, 22.124], [9.195, 3.391, 21.835], [5.696, 4.864, 23.22], [7.442, 3.715, 23.65], [3.944, 7.531, 22.121], [0.473, 3.401, 18.252], [7.444, 8.963, 23.646], [5.838, 5.627, 15.695], [3.93, 10.005, 19.831], [0.447, 3.712, 23.65], [0.447, 4.783, 19.775], [5.696, 10.114, 23.223], [9.197, 8.642, 21.832], [0.443, 6.153, 23.6], [9.328, 0.815, 19.543], [3.973, 6.869, 19.828], [9.199, 6.114, 21.639], [2.282, 0.593, 19.524], [2.19, 6.119, 21.641], [3.946, 3.714, 23.649], [0.415, 7.316, 19.983], [0.433, 8.684, 18.101], [0.445, 7.526, 22.125], [6.088, 6.813, 17.611], [5.849, 5.956, 19.515], [1.857, 7.159, 17.831], [0.446, 8.962, 23.651], [7.445, 6.156, 23.591], [0.558, 6.86, 14.898], [2.195, 4.863, 23.223], [7.444, 2.278, 22.125], [0.255, 9.805, 16.466], [7.533, 4.738, 19.768], [0.446, 2.277, 22.124], [5.695, 3.397, 21.829], [2.388, 4.425, 18.196], [9.257, 4.549, 17.997], [0.52, 10.043, 19.647], [5.698, 0.871, 21.642], [9.196, 4.862, 23.223], [0.443, 0.902, 23.595], [9.19, 2.054, 17.925], [4.471, 2.858, 14.338], [7.697, 6.048, 14.61], [8.95, 7.722, 12.935], [5.295, 4.266, 18.731], [0.763, 1.516, 15.081], [4.093, 8.411, 18.012], [9.4, 5.646, 15.998], [3.932, 5.962, 11.837], [2.374, 3.632, 14.198], [2.368, 9.793, 17.853], [0.361, 8.014, 13.348], [7.076, 4.277, 16.516], [0.422, 2.109, 19.972], [9.112, 0.733, 15.99], [2.035, 0.377, 16.151], [2.35, 5.613, 15.775], [3.461, 4.503, 9.993], [4.354, 4.316, 16.211]]}, "structure_after_r2SCAN": {"cell_angstrom": [10.5, 10.5, 29.0], "elements": "O Si O O O O O O O O O O O Si Si Si O O Si Si O O O O Si Si O Si Si O Si O Si O O O O Si O Si Si O O O Si O O O O O Si O O O O O O O Si O Si O Si O O Si Si Si Si O O O O Hf O O O Hf O O O Hf O O Hf O O Hf Hf O O Hf O O O O Hf O O O O Hf Hf O Hf O Hf Hf O Hf O O O Hf O O Hf O O Hf O O O Hf Hf O Hf O O O O Hf Hf O O Hf O O O O O Hf O O Ca O O O O Ca Ca O O O Sn O O Ca Sn Ca Ca O", "tags": "100110001110111100110010000011100110110001111101011010011110000111001100121121222111221122211111122121222221211212221121221121112212211221112221111111111111111111", "positions_angstrom": [[8.25, 0.093, 11.396], [8.002, 7.991, 6.235], [7.133, 3.147, 7.606], [7.977, 6.532, 9.676], [1.732, 7.286, 12.128], [8.863, 3.274, 5.698], [6.727, 7.056, 5.848], [1.797, 2.548, 8.685], [9.173, 5.311, 12.176], [3.718, 1.495, 15.696], [5.423, 3.557, 11.863], [3.029, 1.208, 6.771], [0.16, 9.78, 12.331], [6.713, 10.283, 11.82], [9.524, 3.75, 11.999], [1.039, 3.004, 14.367], [7.755, 9.486, 5.573], [6.931, 1.698, 5.349], [5.454, 5.325, 12.003], [6.626, 9.809, 14.697], [6.109, 5.636, 7.981], [7.339, 0.576, 7.709], [10.297, 3.311, 13.342], [2.779, 5.827, 8.586], [5.842, 5.8, 6.394], [6.678, 1.872, 8.476], [9.803, 2.257, 8.154], [6.895, 0.259, 6.151], [4.738, 8.977, 9.664], [5.242, 5.099, 13.637], [8.133, 6.411, 12.874], [10.271, 7.116, 8.366], [10.006, 3.238, 6.835], [2.552, 9.19, 14.523], [6.72, 6.409, 12.074], [5.298, 10.439, 6.153], [5.642, 7.72, 9.294], [6.658, 2.555, 11.531], [10.113, 4.796, 7.281], [2.876, 5.554, 6.987], [8.895, 7.682, 9.024], [6.955, 2.195, 9.992], [10.391, 3.318, 10.635], [5.75, 9.89, 10.57], [9.75, 10.06, 11.014], [4.216, 8.076, 12.935], [8.03, 8.326, 7.819], [5.726, 5.181, 10.288], [1.516, 6.285, 6.402], [6.652, 9.338, 13.112], [3.992, 8.423, 14.486], [4.183, 9.732, 8.318], [6.094, 1.238, 12.276], [0.881, 2.665, 6.186], [4.234, 6.1, 6.263], [9.435, 8.792, 10.061], [7.13, 0.794, 14.879], [7.594, 8.83, 15.591], [3.275, 7.442, 11.773], [3.01, 3.944, 6.793], [10.464, 6.344, 6.942], [6.355, 4.455, 5.579], [4.367, 0.51, 7.356], [8.078, 3.024, 12.094], [0.062, 0.746, 10.159], [6.396, 6.317, 9.38], [2.219, 2.569, 7.105], [7.271, 3.165, 5.993], [0.258, 2.197, 9.467], [3.474, 8.436, 10.505], [9.401, 7.14, 5.936], [5.075, 1.674, 8.259], [9.038, 9.562, 18.02], [9.316, 9.952, 22.823], [4.166, 7.084, 15.403], [3.972, 1.916, 19.437], [5.816, 8.488, 21.429], [9.348, 5.785, 19.114], [2.316, 0.711, 21.243], [2.317, 3.237, 21.431], [7.567, 0.745, 23.198], [7.651, 8.22, 17.489], [0.697, 3.794, 15.79], [9.42, 7.027, 17.416], [7.566, 7.37, 21.719], [4.065, 5.996, 23.19], [5.075, 9.457, 15.139], [4.022, 2.812, 17.331], [2.317, 9.954, 22.824], [4.068, 8.804, 23.25], [9.314, 0.706, 21.24], [5.666, 0.561, 19.135], [7.579, 1.605, 19.554], [2.006, 1.694, 17.496], [5.865, 1.78, 17.54], [7.621, 7.163, 19.507], [7.438, 3.2, 17.878], [4.067, 0.746, 23.194], [2.317, 8.486, 21.432], [6.27, 9.437, 18.18], [5.817, 5.962, 21.238], [2.179, 5.883, 19.086], [4.066, 2.121, 21.723], [9.316, 3.232, 21.434], [5.817, 4.705, 22.819], [7.563, 3.556, 23.249], [4.065, 7.372, 21.721], [0.598, 3.244, 17.902], [7.565, 8.804, 23.246], [5.913, 5.518, 15.456], [4.046, 9.856, 19.404], [0.568, 3.553, 23.249], [0.558, 4.64, 19.402], [5.817, 9.955, 22.823], [9.318, 8.483, 21.431], [0.564, 5.994, 23.199], [9.457, 0.643, 19.137], [4.092, 6.723, 19.453], [9.32, 5.955, 21.238], [2.392, 0.426, 19.128], [2.311, 5.96, 21.24], [4.067, 3.555, 23.249], [0.524, 7.171, 19.582], [0.54, 8.508, 17.673], [0.566, 7.366, 21.724], [6.178, 6.687, 17.269], [5.963, 5.792, 19.147], [1.972, 6.985, 17.453], [0.567, 8.803, 23.25], [7.566, 5.997, 23.19], [0.574, 6.742, 14.761], [2.316, 4.704, 22.822], [7.565, 2.118, 21.724], [0.338, 9.614, 15.991], [7.642, 4.583, 19.392], [0.567, 2.118, 21.723], [5.816, 3.238, 21.428], [2.528, 4.244, 17.9], [9.352, 4.341, 17.652], [0.651, 9.876, 19.231], [5.819, 0.712, 21.242], [9.317, 4.703, 22.823], [0.564, 0.743, 23.194], [9.333, 1.854, 17.515], [4.52, 2.787, 14.013], [7.689, 6.044, 14.405], [9.002, 7.756, 12.846], [5.425, 4.105, 18.355], [0.858, 1.416, 14.691], [4.234, 8.291, 17.642], [9.44, 5.376, 15.631], [3.901, 5.925, 11.616], [2.42, 3.558, 13.819], [2.45, 9.63, 17.428], [0.408, 8.072, 13.358], [7.185, 4.122, 16.153], [0.54, 1.937, 19.589], [9.214, 0.595, 15.54], [2.115, 0.258, 15.765], [2.43, 5.518, 15.458], [3.514, 4.387, 9.862], [4.42, 4.179, 15.897]]}, "run_times": ["melt and quench of 2 cells with the learned potential PET-MAD, 64 runs (162 atoms): 1,901 to 6,134 s each on 4 vCPUs (AMD EPYC, Intel Xeon).", "r²SCAN relaxation, 128 runs (162 atoms): 123 to 1,045 s each on 16 vCPUs (AMD EPYC, Intel Xeon).", "HSE06 single point, 4 runs (162 atoms): 644 to 1,051 s each on 16 vCPUs (Intel Xeon)."]}